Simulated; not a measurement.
{"formula": "Zr5ZnSb3", "space_group": "P6_3/mcm", "property": "phonon spectrum", "method": {"name": "harmonic phonons by finite displacements in r²SCAN", "program": "The DFT code for the forces and phonopy 4.13 for the interpolation, with our own scripts for the force constants and sums", "known_error": "In our tests on crystals that r²SCAN makes metals without moments, the entropy at 298 K was typically 2% from the measured one and at worst 13% too low (13 crystals), the highest optical frequency at Γ, without any longitudinal shift, typically 4% and at worst 14% (14), and the zone's boundary wasn't tested."}, "notes": ["The force constants are from frozen waves at 4 distinct wavevectors, on a superlattice that is at least 11 Å across.", "The electrons are smeared by 0.15 eV, which weakens any anomaly that comes from the Fermi surface.", "The sums over the modes are given whether or not the crystal survives to each temperature, and leave out anharmonicity, thermal expansion and the electrons' part.", "The k-points can move a metal's low modes far: in our tests a denser mesh raised one by half in one metal, and made a large imaginary one real in another.", "An instability that the Fermi surface causes between the calculated wavevectors could be missed, as could a weak one to a uniform strain.", "The Debye temperature is that of a Debye spectrum with the same mean frequency, and can lie far from the usual one, which rests on the sound waves.", "The dispersion's lines are in the reciprocal axes of the conventional cell, and run from Γ up to the wave that doubles the primitive cell. A point with * is interpolated, which is least sure for the lowest branches, and can make a real mode imaginary.", "The values leave out spin–orbit coupling."], "values": {"has_imaginary_modes": false, "highest_frequency_cm-1": 260, "optical_frequencies_at_gamma_cm-1": [69, 77, 77, 94, 100, 100, 102, 102, 109, 109, 111, 122, 125, 127, 133, 136, 136, 139, 139, 141, 144, 144, 149, 162, 162, 165, 167, 167, 174, 174, 182, 182, 185, 187, 187, 190, 190, 190, 195, 198, 198, 201, 201, 205, 207, 207, 226, 228, 228, 259, 260], "frequencies_at_zone_boundary_cm-1": {"M": [57, 59, 60, 64, 82, 84, 91, 91, 94, 97, 99, 102, 103, 110, 115, 119, 125, 129, 134, 136, 142, 142, 145, 147, 147, 152, 159, 160, 166, 167, 167, 169, 171, 172, 173, 183, 185, 185, 187, 188, 194, 194, 197, 201, 202, 203, 207, 210, 210, 222, 231, 236, 260, 260], "A": [77, 77, 77, 77, 100, 100, 109, 109, 111, 111, 112, 112, 112, 112, 118, 118, 118, 118, 128, 128, 128, 128, 132, 132, 161, 161, 161, 161, 170, 170, 170, 170, 179, 179, 179, 179, 190, 190, 190, 190, 199, 199, 199, 199, 205, 205, 212, 212, 221, 221, 221, 221, 222, 222], "L": [81, 81, 84, 84, 95, 95, 98, 98, 107, 107, 108, 108, 117, 117, 118, 118, 126, 126, 134, 134, 139, 139, 149, 149, 158, 158, 162, 162, 167, 167, 168, 168, 171, 171, 179, 179, 181, 181, 190, 190, 195, 195, 200, 200, 209, 209, 210, 210, 217, 217, 223, 223, 227, 227]}, "dispersion_cm-1": {"(ζ, 0, 0)": {"ζ = 0": [0, 0, 0, 69, 77, 77, 94, 100, 100, 102, 102, 109, 109, 111, 122, 125, 127, 133, 136, 136, 139, 139, 141, 144, 144, 149, 162, 162, 165, 167, 167, 174, 174, 182, 182, 185, 187, 187, 190, 190, 190, 195, 198, 198, 201, 201, 205, 207, 207, 226, 228, 228, 259, 260], "ζ = 1/4*": [31, 34, 59, 68, 73, 79, 89, 93, 94, 101, 103, 105, 108, 111, 121, 125, 128, 128, 130, 139, 140, 142, 147, 147, 149, 153, 158, 160, 161, 164, 167, 168, 170, 177, 182, 186, 187, 187, 188, 191, 192, 193, 200, 201, 202, 202, 204, 205, 209, 225, 230, 232, 259, 260], "ζ = 1/2": [57, 59, 60, 64, 82, 84, 91, 91, 94, 97, 99, 102, 103, 110, 115, 119, 125, 129, 134, 136, 142, 142, 145, 147, 147, 152, 159, 160, 166, 167, 167, 169, 171, 172, 173, 183, 185, 185, 187, 188, 194, 194, 197, 201, 202, 203, 207, 210, 210, 222, 231, 236, 260, 260]}, "(ζ, ζ, 0)": {"ζ = 0": [0, 0, 0, 69, 77, 77, 94, 100, 100, 102, 102, 109, 109, 111, 122, 125, 127, 133, 136, 136, 139, 139, 141, 144, 144, 149, 162, 162, 165, 167, 167, 174, 174, 182, 182, 185, 187, 187, 190, 190, 190, 195, 198, 198, 201, 201, 205, 207, 207, 226, 228, 228, 259, 260], "ζ = 1/3*": [63, 63, 63, 72, 78, 78, 86, 89, 91, 91, 98, 98, 116, 116, 119, 126, 126, 134, 134, 134, 136, 138, 141, 141, 153, 153, 160, 160, 160, 166, 166, 170, 170, 174, 179, 179, 183, 183, 184, 192, 194, 195, 201, 201, 202, 202, 208, 208, 208, 221, 234, 234, 260, 260], "ζ = 1/2": [57, 59, 60, 64, 82, 84, 91, 91, 94, 97, 99, 102, 103, 110, 115, 119, 125, 129, 134, 136, 142, 142, 145, 147, 147, 152, 159, 160, 166, 167, 167, 169, 171, 172, 173, 183, 185, 185, 187, 188, 194, 194, 197, 201, 202, 203, 207, 210, 210, 222, 231, 236, 260, 260]}, "(0, 0, ζ)": {"ζ = 0": [0, 0, 0, 69, 77, 77, 94, 100, 100, 102, 102, 109, 109, 111, 122, 125, 127, 133, 136, 136, 139, 139, 141, 144, 144, 149, 162, 162, 165, 167, 167, 174, 174, 182, 182, 185, 187, 187, 190, 190, 190, 195, 198, 198, 201, 201, 205, 207, 207, 226, 228, 228, 259, 260], "ζ = 1/4*": [41, 41, 79, 80, 90, 90, 97, 97, 100, 102, 102, 107, 116, 118, 119, 119, 126, 131, 131, 132, 132, 137, 137, 148, 149, 159, 159, 160, 164, 164, 170, 174, 174, 181, 181, 181, 181, 186, 187, 191, 191, 197, 197, 198, 202, 202, 212, 212, 212, 225, 227, 227, 244, 244], "ζ = 1/2": [77, 77, 77, 77, 100, 100, 109, 109, 111, 111, 112, 112, 112, 112, 118, 118, 118, 118, 128, 128, 128, 128, 132, 132, 161, 161, 161, 161, 170, 170, 170, 170, 179, 179, 179, 179, 190, 190, 190, 190, 199, 199, 199, 199, 205, 205, 212, 212, 221, 221, 221, 221, 222, 222]}}, "density_of_states": {"bin_width_cm-1": 20, "percent_of_modes": [0, 0, 1, 5, 10, 11, 12, 10, 16, 15, 10, 7, 2, 0]}, "mean_frequency_cm-1": 155, "mean_frequency_by_element_cm-1": {"Zr": 162, "Zn": 169, "Sb": 137}, "debye_temperature_of_the_mean_frequency_K": 296, "widest_gap_cm-1": 0, "zero_point_energy_meV_per_atom": 28.7, "vibrational_free_energy_meV_per_atom": {"50 K": 28, "100 K": 25, "200 K": 5, "298 K": -25, "600 K": -162, "1000 K": -403}, "vibrational_entropy_J_per_K_mol_atoms": {"50 K": 2.9, "100 K": 11.3, "200 K": 25.1, "298 K": 34.3, "600 K": 51.3, "1000 K": 63.9}, "isochoric_heat_capacity_J_per_K_mol_atoms": {"50 K": 7.2, "100 K": 16.7, "200 K": 22.4, "298 K": 23.7, "600 K": 24.6, "1000 K": 24.8}, "isochoric_specific_heat_at_298_K_J_per_g_K": 0.241, "mean_on_site_force_constant_N_per_m": {"Zr": 153, "Zn": 120, "Sb": 150}, "rms_displacement_along_one_axis_at_298_K_Å": {"Zr": 0.069, "Zn": 0.078, "Sb": 0.07}, "rms_displacement_along_one_axis_at_0_K_Å": {"Zr": 0.036, "Zn": 0.042, "Sb": 0.034}, "rms_displacement_by_axis_at_298_K_Å": {"Zr": {"c": 0.069, "perpendicular to c": 0.069}, "Zn": {"c": 0.085, "perpendicular to c": 0.075}, "Sb": {"c": 0.074, "perpendicular to c": 0.067}}}, "structure": {"cell": {"a": 8.635, "c": 5.847}, "sites": [["Zr", "4d", "1/3", "2/3", 0], ["Zr", "6g", 0.2677, 0, 0.25], ["Zn", "2b", 0, 0, 0], ["Sb", "6g", 0.6148, 0, 0.25]], "relaxed_in": "r²SCAN", "starting_structure": "a calculated one from the Materials Project"}, "ground_state": {"method": "r²SCAN", "program": "dft", "energy_above_hull_meV_per_atom": 0, "magnetic_order": "none"}, "notes_on_the_results": {"notes": ["The zone's boundary is listed only where a wave doubles the cell. The softest mode there has 46% of its kinetic energy on Sb and 45% on Zr, and moves the atoms mostly along c.", "The spectrum has no gap wider than 6 cm⁻¹."]}, "run_times": {"this_property": ["r²SCAN single point (18 atoms, 288 k-points): 28 s on 4 vCPUs (AMD EPYC).", "r²SCAN single point, 29 runs: from 51 s (18 atoms, 288 k-points) to 8.3 min (36 atoms, 144 k-points) on 16 vCPUs, summing to 71 min.", "phonopy, phonon spectrum and thermal properties from given force constants (18 atoms): 2 s on 4 vCPUs (AMD EPYC).", "phonopy, phonon density of states from given force constants (18 atoms): 1 s on 4 vCPUs (AMD EPYC).", "phonopy, phonon dispersion from given force constants (18 atoms): 2 s on 4 vCPUs (AMD EPYC).", "Together these used 19 vCPU-hours."]}}